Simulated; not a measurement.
{"formula": "Ag6BrCl5", "space_group": "P3m1", "property": "electric field gradients and quadrupole couplings", "method": {"name": "r²SCAN+rVV10", "program": "dft", "known_error": "In our tests on 74 crystals, 83 quadrupole couplings of various elements lay typically 10% from the measured ones, and within 25% four times in five, though small ones can be far off."}, "notes": ["The gradients are for atoms at rest. Vzz is the tensor's principal value of largest size. A coupling is the size of eQVzz/h, for the isotope's tabulated quadrupole moment Q (Stone, IAEA, INDC(NDS)-0833, 2021). A site's number counts its element's sites in the structure's order.", "The remaining notes are on the crystal's structure and ground state.", "r²SCAN+rVV10 puts Cu's and Ag's filled d levels too high, so such a compound's gap is typically 1 to 2 eV too narrow, and can close."], "caution": "The crystal's structure or ground state is in some doubt; see the notes after the results.", "structure": {"cell": {"a": 4.475, "c": 17.155}, "sites": [["Ag", "1a", 0, 0, 0], ["Ag", "1a", 0, 0, 0.3263], ["Ag", "1a", 0, 0, 0.656], ["Ag", "1b", "1/3", "2/3", 0.1693], ["Ag", "1b", "1/3", "2/3", 0.8092], ["Ag", "1c", "2/3", "1/3", 0.4933], ["Br", "1a", 0, 0, 0.8313], ["Cl", "1a", 0, 0, 0.1657], ["Cl", "1a", 0, 0, 0.4921], ["Cl", "1b", "1/3", "2/3", 0.6477], ["Cl", "1b", "1/3", "2/3", 1.0029], ["Cl", "1c", "2/3", "1/3", 0.3283]], "relaxed_in": "r²SCAN+rVV10", "starting_structure": "a calculated one, made by putting other elements into a structure from the Materials Project or the Crystallography Open Database and relaxing it with the learned potential PET-OMat"}, "values": {"sites": {"Ag1": {"Vzz_1e21_V_per_m2": 3.96, "asymmetry": 0.0}, "Ag2": {"Vzz_1e21_V_per_m2": 2.53, "asymmetry": 0.0}, "Ag3": {"Vzz_1e21_V_per_m2": 3.22, "asymmetry": 0.0}, "Ag4": {"Vzz_1e21_V_per_m2": 6.8, "asymmetry": 0.0}, "Ag5": {"Vzz_1e21_V_per_m2": 5.01, "asymmetry": 0.0}, "Ag6": {"Vzz_1e21_V_per_m2": 6.65, "asymmetry": 0.0}, "Br": {"Vzz_1e21_V_per_m2": -6.27, "asymmetry": 0.0, "isotope": "79Br", "quadrupole_coupling_size_MHz": 46.8, "highest_NQR_line_MHz": 23.4}, "Cl1": {"Vzz_1e21_V_per_m2": -3.56, "asymmetry": 0.0, "Vzz_axis": "along c (towards a neighbouring Ag)", "isotope": "35Cl", "quadrupole_coupling_size_MHz": 7.03, "highest_NQR_line_MHz": 3.51}, "Cl2": {"Vzz_1e21_V_per_m2": -3.9, "asymmetry": 0.0, "Vzz_axis": "along c (towards a neighbouring Ag)", "isotope": "35Cl", "quadrupole_coupling_size_MHz": 7.71, "highest_NQR_line_MHz": 3.86}, "Cl3": {"Vzz_1e21_V_per_m2": -5.14, "asymmetry": 0.0, "Vzz_axis": "along c (towards a neighbouring Ag)", "isotope": "35Cl", "quadrupole_coupling_size_MHz": 10.1, "highest_NQR_line_MHz": 5.07}, "Cl4": {"Vzz_1e21_V_per_m2": -5.03, "asymmetry": 0.0, "Vzz_axis": "along c (towards a neighbouring Ag)", "isotope": "35Cl", "quadrupole_coupling_size_MHz": 9.94, "highest_NQR_line_MHz": 4.97}, "Cl5": {"Vzz_1e21_V_per_m2": -5.51, "asymmetry": 0.0, "Vzz_axis": "along c (towards a neighbouring Ag)", "isotope": "35Cl", "quadrupole_coupling_size_MHz": 10.9, "highest_NQR_line_MHz": 5.44}}}, "ground_state": {"method": "r²SCAN+rVV10", "program": "dft", "energy_above_hull_meV_per_atom": 81, "magnetic_order": "none"}, "notes_on_the_results": {"notes": ["By Löwdin's projections, Cl3's p orbital along the axis of Vzz holds 1.91 electrons, and the two across it 1.85 each on average; Cl4's p orbital along the axis of Vzz holds 1.92 electrons, and the two across it 1.86 each on average; Cl5's p orbital along the axis of Vzz holds 1.92 electrons, and the two across it 1.85 each on average. These counts move charge from anions to cations, so they compare only between sites with like neighbours, and to about 0.03 electron. In our tests an imbalance of under 0.2 electron followed the gradient poorly.", "The remaining notes are on the crystal's structure and ground state.", "The crystal's relaxation moved far from the starting structure.", "The crystal's strongest bonds, judged by their lengths, formed layers before its relaxation, and now form a three-dimensional network.", "Another structure of this formula, one from Alexandria in space group C2/m, lies 80 meV per atom below the crystal."]}, "run_times": {"this_property": ["r²SCAN+rVV10 single point with electric field gradients (12 atoms, 225 k-points): 51 s on 4 vCPUs (Intel Xeon).", "r²SCAN+rVV10 single point (12 atoms, 225 k-points): 76 s on 4 vCPUs (Intel Xeon).", "Together these used 8.5 vCPU-minutes."]}}